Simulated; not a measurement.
{"formula": "GeS2", "space_group": "P2_1/c", "property": "lattice thermal conductivity", "of": {"temperature_K": 300}, "method": {"name": "the phonons' Boltzmann equation with three-phonon, four-phonon and isotope scattering, and wave-like tunnelling between branches, on forces from r²SCAN+rVV10", "program": "The DFT code, phono3py 4.13 and FourPhonon 1.3, with our own scripts for the force constants", "known_error": "In our test of r²SCAN+rVV10 near 300 K on 14 crystals of layers or chains, and none of molecules, it was typically a factor of 1.4 from the measured value, and mostly too high."}, "notes": ["The conductivity is a mean over directions, for the perfect lattice as it is at 0 K, whether or not that survives to this temperature.", "The force constants were fitted to the forces in 70 randomly displaced supercells, with Born charges found by perturbation theory with r²SCAN.", "Across weak bonds the value is the least sure: in three layered crystals, other random supercells moved it by 11 to 24%, and the ratio of the best direction to the worst by up to 37%.", "The strongest bonds set the cubic forces' share, which says little of a loosely held atom.", "The carriers' medians are weighted by the heat that each mode carries, and that of the free path needn't be the product of the other two. These medians follow whichever modes still carry the heat, so more scattering can raise them.", "The carriers' speed along a direction is only its part that way, and the figures that name no direction are of the mean.", "Branches are counted from the lowest at each wavevector.", "The phonons' mesh has 105 wavevectors, and a listed mode's share of the heat is that of all its equivalent wavevectors together. The modes nearest Γ also stand for the longer waves that the mesh misses, so their shares, and those of the lowest frequencies, depend on the mesh. The four-phonon rates are sampled at random, so the lifetime and share of a mode that is scattered mostly that way can be far off.", "Tunnelling between branches is in the conductivity, and is left out of the shares of the heat and of the medians.", "An element's sites are numbered in the order in which the structure lists them.", "Wavevectors q are in the reciprocal axes of the conventional cell.", "The remaining notes are on the crystal's structure and ground state.", "A real form can lie above another if it is made at high pressure or temperature. DFT can also misrank two forms, as r²SCAN puts rutile above anatase, and hcp Co above bcc.", "The gap in r²SCAN+rVV10 is typically 20 to 30% too narrow, by our tests."], "caution": "The crystal's structure or ground state is in some doubt; see the notes after the results.", "values": {"conductivity_W_per_m_K": 1.3, "conductivity_by_axis_W_per_m_K": {"a": 1.6, "b": 1.6, "c": 0.52}, "isotopically_pure_conductivity_W_per_m_K": 1.3, "conductivity_in_100_nm_grains_W_per_m_K": 1.0, "conductivity_by_axis_within_one_100_nm_grain_W_per_m_K": {"a": 1.3, "b": 1.3, "c": 0.39}, "frequency_below_which_heat_is_carried_in_100_nm_grains_cm-1": {"50%": 44, "90%": 199}, "percent_of_heat_by_the_lowest_three_branches_in_100_nm_grains": 35, "lattice_thermal_diffusivity_mm2_per_s": 0.91, "isochoric_heat_capacity_MJ_per_m3_K": 1.4, "heat_carriers": {"median_free_path_nm": 17, "median_speed_km_per_s": 1.5, "median_lifetime_ps": 12, "percent_of_heat_capacity_that_carries_half_the_heat": 1.3}, "heat_carriers_along_the_best_direction": {"median_speed_km_per_s": 1.4, "median_lifetime_ps": 8.4, "percent_of_heat_capacity_that_carries_half_the_heat": 0.82}, "heat_carriers_along_the_worst_direction": {"median_speed_km_per_s": 1.2, "median_lifetime_ps": 20, "percent_of_heat_capacity_that_carries_half_the_heat": 0.18}, "frequency_below_which_heat_is_carried_cm-1": {"50%": 31, "90%": 197}, "percent_of_heat_by_frequency_cm-1": {"0 to 25": 38, "25 to 50": 24, "50 to 75": 8, "75 to 100": 5, "100 to 125": 3, "125 to 150": 4, "150 to 175": 4, "175 to 200": 8, "200 to 225": 0, "225 to 250": 1, "over 250": 5}, "percent_of_heat_by_branch": {"1": 17, "2": 23, "3": 8, "4": 4, "5": 3, "6": 2, "7 to 144": 42}, "modes_that_carry_the_most_heat": [{"branch": 2, "at": "q = (1/7, 0, 0)", "equivalent_wavevectors": 2, "frequency_cm-1": 18, "speed_km_per_s": 2.5, "lifetime_ps": 77, "percent_of_heat": 5.7}, {"branch": 2, "at": "q = (0, 1/3, 0)", "equivalent_wavevectors": 2, "frequency_cm-1": 17, "speed_km_per_s": 2.3, "lifetime_ps": 70, "percent_of_heat": 4.7}, {"branch": 2, "at": "q = (0, 1/3, 1/5)", "equivalent_wavevectors": 4, "frequency_cm-1": 19, "speed_km_per_s": 2.2, "lifetime_ps": 50, "percent_of_heat": 4.6}, {"branch": 2, "at": "q = (1/7, 0, 1/5)", "equivalent_wavevectors": 2, "frequency_cm-1": 19, "speed_km_per_s": 2.3, "lifetime_ps": 45, "percent_of_heat": 2.3}, {"branch": 1, "at": "q = (0, 1/3, 1/5)", "equivalent_wavevectors": 4, "frequency_cm-1": 16, "speed_km_per_s": 1.9, "lifetime_ps": 24, "percent_of_heat": 1.7}, {"branch": 3, "at": "q = (0, 0, 1/5)", "equivalent_wavevectors": 2, "frequency_cm-1": 14, "speed_km_per_s": 2.3, "lifetime_ps": 33, "percent_of_heat": 1.6}, {"branch": 1, "at": "q = (0, 1/3, 2/5)", "equivalent_wavevectors": 4, "frequency_cm-1": 22, "speed_km_per_s": 1.9, "lifetime_ps": 30, "percent_of_heat": 1.6}, {"branch": 1, "at": "q = (1/7, 0, 0)", "equivalent_wavevectors": 2, "frequency_cm-1": 11, "speed_km_per_s": 1.6, "lifetime_ps": 50, "percent_of_heat": 1.5}], "heat_capacity_weighted_anharmonic_linewidth_percent_of_frequency": 1.3, "cubic_forces_at_classical_thermal_displacements_percent_of_harmonic": 16, "four_phonon_percent_of_heat_carrying_phonons_scattering": 18, "tunnelling_percent_of_conductivity": 16}, "structure": {"cell": {"a": 6.719, "b": 16.122, "c": 11.445, "beta": 90.79}, "sites": [["Ge", "4e", 0.1576, 0.1527, 0.279], ["Ge", "4e", 0.1734, 0.6925, 0.7761], ["Ge", "4e", 0.329, 0.1516, 0.7208], ["Ge", "4e", 0.3399, 0.5026, 0.7045], ["S", "4e", 0.0731, 0.1691, 0.5998], ["S", "4e", 0.1686, 0.6772, 0.2133], ["S", "4e", 0.1763, 0.6091, 0.622], ["S", "4e", 0.2213, 0.0364, 0.3779], ["S", "4e", 0.2727, 0.1129, 0.1053], ["S", "4e", 0.3293, 0.2442, 0.8633], ["S", "4e", 0.3332, 0.0257, 0.8006], ["S", "4e", 0.4202, 0.6677, 0.9019]], "relaxed_in": "r²SCAN+rVV10", "starting_structure": "a measured one from the Crystallography Open Database"}, "ground_state": {"method": "r²SCAN+rVV10", "program": "dft", "energy_above_hull_meV_per_atom": 8, "magnetic_order": "none"}, "notes_on_the_results": {"notes": ["The conductivity would be 22% higher without four-phonon scattering, and unchanged in the relaxation-time approximation.", "Our own correction for the longest sound waves, which phono3py's mesh samples poorly, gives 12% of the conductivity.", "The grains' walls are taken to scatter every phonon. The conductivity in grains includes 0.20 W/(m K) of tunnelling, which was calculated again with the walls' scattering added to the modes' widths. The values by axis within one grain include tunnelling.", "Tunnelling isn't calculated again for the mean values without four-phonon scattering and with one isotope of each element, but is held at 0.20 W/(m K).", "By the fitted force constants, the lowest optical mode at Γ is 24 cm⁻¹, with 51% of its kinetic energy on S (11% on S2) and 49% on Ge (16% on Ge3 and 16% on Ge2); and the lowest mode of the waves that double the cell, at q = (0, 1/2, 0), is 15 cm⁻¹, moving the atoms mostly along c, with 51% of its kinetic energy on Ge (14% on Ge2 and 14% on Ge3) and 49% on S. Under 40 cm⁻¹ the fit can be off by tens of cm⁻¹, and can hide a weak instability. A mode can be low because its atoms are heavy, so these shares needn't show which atom is held most loosely.", "A separate calculation of its harmonic spectrum, by frozen waves, found no imaginary mode at its own wavevectors.", "The remaining notes are on the crystal's structure and ground state.", "The crystal lies 8 meV per atom above another structure of this formula, a measured one (COD 1528803) in space group I-42d, whose strongest bonds, judged by their lengths, form a three-dimensional network."]}, "run_times": {"this_property": ["Drawing of randomly displaced supercells: 6 s on 4 vCPUs (AMD EPYC).", "r²SCAN+rVV10 single point, 74 runs: from 22 s (144 atoms, 2 k-points) to 3.1 min (240 atoms, 2×2×2 k-mesh) on 16 vCPUs (AMD EPYC), summing to 59 min.", "r²SCAN DFPT permittivity and Born charges with their ground state (48 atoms, 16 k-points, further k-points of its own for the field's response): 3.8 min on 16 vCPUs (AMD EPYC).", "phono3py and FourPhonon, phonon Boltzmann transport with three-phonon scattering and randomly sampled four-phonon processes, after a fit of force constants to given forces (48 atoms, 105 three-phonon q-points): 30 min on 16 vCPUs (AMD EPYC).", "Together these used 25 vCPU-hours."]}}